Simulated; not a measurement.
{"formula": "Bi2Te3", "space_group": "R3m", "property": "effective masses", "method": {"name": "r²SCAN+rVV10 without spin–orbit coupling or phonons, as the bare bands' conductivity masses, averaged over each edge's carriers at 300 K", "program": "The DFT code and BoltzTraP2 26.3.1", "known_error": "In our tests on two lead chalcogenides, of whose gaps spin–orbit coupling takes much, masses without it were about four times the measured ones or more."}, "notes": ["A carrier's mass is the harmonic mean over directions.", "The distance to the next band is the least at one k-point, among the states within 0.1 eV of the edge.", "Coordinates of k are in the reciprocal axes of the conventional cell.", "The remaining notes are on the crystal's structure and ground state.", "The ground state's two gaps alone don't show whether spin–orbit coupling has inverted the bands.", "Without spin–orbit coupling, the gap in r²SCAN+rVV10 of a compound of Pb, Bi or Po can be far wider than the real one, as it is in PbTe and Bi₂Te₃.", "With spin–orbit coupling a gap in r²SCAN+rVV10 is usually too narrow, unless the bands are inverted, so it needn't be nearer the real one than the gap without."], "caution": "Some of these results are doubtful; see the notes after them.", "values": {"electron_mass_mₑ": 0.14, "electron_masses_by_direction_mₑ": {"in the ab plane": 0.1, "along c": 0.36}, "electron_density_of_states_mass_mₑ": 0.14, "effective_density_of_conduction_states_at_300_K_per_cm3": 1.3e+18, "conduction_bottom_at": "Γ", "distance_to_the_next_conduction_band_eV": 0.63, "hole_mass_mₑ": 0.27, "hole_masses_by_direction_mₑ": {"in the ab plane": 0.27, "along c": 0.28}, "hole_density_of_states_mass_mₑ": 0.25, "effective_density_of_valence_states_at_300_K_per_cm3": 3.1e+18, "valence_top_at": "Γ", "distance_to_the_next_valence_band_eV": 0.71}, "measured": ["Measured on Bi2Te3 (tetradymite, R-3m): electron mass 0.58 m_e (density-of-states).", "Measured on Bi2Te3 (rhombohedral tetradymite, R-3m): electron mass 0.25 m_e (single crystal, in the basal plane, 300 K, time-resolved ARPES).", "Measured on Bi2Te3 (rhombohedral tetradymite, R-3m): electron mass 0.06 m_e (in the basal plane, quantum oscillations).", "Measured on Bi2Te3 (R-3m): hole mass 0.21 m_e (300 K).", "Measured on Bi2Te3 (rhombohedral, quintuple-layer structure, R-3m): hole mass 0.08 m_e (in the basal plane, cyclotron resonance).", "Measured on Bi2Te3 (R-3m): hole mass 0.2 m_e (300 K).", "Measured on Bi2Te3 (R-3m): hole mass 0.09 m_e (in the basal plane, cyclotron mass, B parallel to c)."], "structure": {"cell": {"a": 4.371, "c": 32.135}, "sites": [["Bi", "3a", 0, 0, 0], ["Bi", "3a", 0, 0, 0.13], ["Te", "3a", 0, 0, 0.2799], ["Te", "3a", 0, 0, 0.5169], ["Te", "3a", 0, 0, 0.7318]], "relaxed_in": "r²SCAN+rVV10", "starting_structure": "a calculated one from the Alexandria database"}, "ground_state": {"method": "r²SCAN+rVV10", "program": "dft", "energy_above_hull_meV_per_atom": 10, "magnetic_order": "none"}, "notes_on_the_results": {"notes": ["Spin–orbit coupling, which is left out, takes much of r²SCAN's gap, so the real masses may be far from these, and even several times lighter.", "With spin–orbit coupling the conduction bottom is at a point near k = (0.01, 0, 0.57), so the electrons' masses may differ from these.", "With spin–orbit coupling the valence top is at a point near k = (0.03, 0, 0.24), so the holes' masses may differ from these.", "The remaining notes are on the crystal's structure and ground state.", "The crystal lies 10 meV per atom above another structure of this formula, a measured one (COD 9012064) in space group R-3m."]}, "run_times": {"this_property": ["r²SCAN+rVV10 single point with band energies, 2 runs (5 atoms, 144 k-points): 29 s (bands at 48 k-points) and 31 s (bands at 65 k-points) on 4 vCPUs (Intel Xeon).", "r²SCAN+rVV10 single point with band energies, 4 runs (5 atoms, 144 k-points): from 16 s (bands at 204 k-points) to 32 s (bands at 320 k-points) on 16 vCPUs, summing to 94 s.", "BoltzTraP2, band interpolation and Boltzmann transport (5 atoms, 2 bands, 549 irreducible k-points): 23 s on 4 vCPUs (Intel Xeon).", "Together these used 31 vCPU-minutes."]}}